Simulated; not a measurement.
{"film": "amorphous In–Ga oxide (In:Ga = 2:1)", "defect": "an added H₂ molecule", "series": "H₂ molecules in amorphous In–Ga oxide (In:Ga = 2:1), from site to site", "method": "Plane-wave PAW DFT in our DFT code, at the one k-point (¼, ¼, ¼) and at the film's own fixed lattice. r²SCAN found the structures, with the middle of a smooth cutoff at 330 eV in the searches and then at 540 eV. HSE06, DD-PBE0 and HISS are single points at those structures, at 510 eV. DD-PBE0 has 1/ε∞ = 0.259 of exact exchange, by the film's calculated ε∞, and HISS is a double range-separated hybrid. An even number of electrons was relaxed without spin, and then tested for a lower magnetic state in r²SCAN, but in the hybrids only at saddles with a narrow gap. \"HSE06, relaxed\" is no single point, but has each structure converged again in HSE06. At each charge DFT relaxed starting structures about the site, and for a full shell that stayed there a learned potential proposed more. The lowest form at the site was taken, which needn't be the lowest in the cell. Where hops were searched, it then settled, step by step, into any lower minimum that it reaches with its electrons kept, either over less than 0.2 eV or, if that minimum is no hop away, by a way no higher than its lowest hop. Values are for the settled form unless they say otherwise. Only intact H₂ was searched, and a split pair may lie lower. Its turning is treated as a harmonic vibration, which is crude in a wide void. A formation energy has the Fermi level at the conduction edge, counts O from ½O₂ and H from ½H₂ at rest, and has Kumagai and Oba's correction for a charge's images. A level (q/q′) is the Fermi level at which those charges tie. Levels are counted from the same method's conduction edge in the perfect cell, with its atoms at rest, so a negative one is in the gap and a positive one in the band. That edge is at Γ, from a 2×2×2 mesh. Electrons that spread over more than a quarter of the atoms are the band's, and give no value. Atoms' shares and charges, lengths and harmonic wavenumbers are r²SCAN's. A free energy adds the ideal gas and three modes for each atom that comes or goes, and no other change in the film's vibrations or edges. To see whether the glass itself had relaxed, each full shell's form was undone, with any missing O put back in the best of up to 25 holes. A form one hop away wasn't, and may include such a gain. It's the end of one of the lowest few hops, and others may end lower. In, Ga and Zn count as bonded to O within 2.65, 2.35 and 2.5 Å, and to H within 2.45, 2.2 and 2.25. A bond to O is broken or made if it passes that by 0.15 Å on both sides. Coordinates are in Å from the O, the vacant site, the H or the middle of two H.", "film's_making": "The film is modelled by 8 cubic, periodic and stoichiometric cells of 180 atoms, with no surface and no hydrogen of their own. A learned potential cooled each from a melt, at 10 K/ps from 1,900 to 700 K, at no pressure. r²SCAN relaxed the cells to zero pressure, though a cube keeps a shear stress of about 1 GPa, and aged them: it put a vacancy (neutral, and +2) or a proton at each O, or a hydride beside each metal atom, relaxed, undid that and relaxed again, and kept any form that was over 0.04 eV lower with no O–O or metal–metal bond. A wider search can still find lower ones. A sputtered or ALD film isn't made so, and its structure may differ.", "known_errors": "At 34 sites r²SCAN's search was repeated with twice the effort and another seed. Of their 60 forms, 49 kept their energy within 0.05 eV. Seven came out lower, by up to 0.4 eV (about 30% of r²SCAN's gap), and four higher, by up to 0.75. Forms in five compositions were relaxed again in cells eight times as large, in r²SCAN at the lower cutoff and with no new search. Some bare vacancies then gave their electrons to the band, and fell by 0.4 to 1.5 eV (30% of r²SCAN's gap or more), so the small cell can hold forms that a film wouldn't. They were all three neutral ones whose filled level lay within 0.3 eV of the conduction edge, three of 13 from there to 0.7, and seven of nine at +1 within 0.6, but none of 13 deeper forms. With electrons kept at the defect, 39 levels moved by 0.05 eV (root mean square; 4% of that gap), and 81 formation energies by 0.06, but 20 others, in which more than five atoms move over 0.5 Å, by 0.18 (15%). At the same structures, 16 r²SCAN levels differed in VASP by 0.04 eV, and 40 formation energies by 0.07 (root mean squares; 3 and 5% of the gap). From each method's conduction edge, 29 levels lay on average 0.57 eV higher in r²SCAN than in the RPA with G₀W₀'s edge, and 0.40 higher in HSE06 (19 and 14% of G₀W₀'s gap). DD-PBE0's and HISS's differed from the RPA's by 2 and 5% of it (root mean squares), though their gaps are 17% wider.", "lab_check": "We found no measured energy of H₂ in such a film, so that is unchecked. In crystalline ZnO, r²SCAN's harmonic H–H stretch was 1.4% under the one that measured lines imply.", "cell": {"atoms": "In48 Ga24 O108", "side_Å": 13.21, "film's_density_g/cm³": 6.44}, "site": "cell 7, site 140, an O that was chosen beside its cell's widest void", "cell's_gap_eV": {"r²SCAN": 1.38, "HSE06": 2.38, "DD-PBE0": 3.15, "HISS": 3.3, "HSE06, relaxed": 2.45}, "charges": [{"charge": "0", "starting_structures": "33, of which 4 went to another place or bonding", "hydrogen_is": "H₂", "hydrogen": [{"nearest_O_Å": 2.213, "other_H_Å": 0.747, "Bader_charge_e": 0.05}, {"nearest_O_Å": 2.331, "other_H_Å": 0.747, "Bader_charge_e": -0.07}], "from_the_chosen_site_Å": 2.48, "film's_change": {"furthest_move": "O by 0.09 Å"}, "atoms_within_3.5_Å_xyz": "H 0.36 -0.04 0.11; H -0.36 0.04 -0.11; O 1.77 -1.24 1.31; O 1.98 1.62 0.15; O -2.28 -0.72 -1.18; O -2.30 1.11 1.06; Ga -1.16 -0.34 -2.56; In 1.01 2.31 -1.52; O 0.26 -1.47 -2.57; O 0.11 0.37 2.96; O -0.55 1.44 -2.56; O -1.64 -2.02 1.50; In 0.36 -2.75 1.65; In -1.94 -0.26 2.60; Ga -3.26 0.66 -0.45; O -0.54 3.42 -0.42", "H's_wavenumbers_cm⁻¹": [4312, 607, 492, 402, 382, 306], "formation_energy_eV": {"r²SCAN": 0.15, "HSE06": 0.25, "DD-PBE0": 0.24, "HISS": 0.19, "HSE06, relaxed": 0.26}, "to_add_for_a_free_energy_eV": {"for its H, against 0.05 bar of H₂": {"100 °C": 0.61, "250 °C": 0.82, "400 °C": 1.02}}}], "note_on_the_runs": "A run of rough relaxations has up to four, with the time of all and the steps of the longest.", "run_times": ["rough r²SCAN relaxations of a search, in our DFT code, 10 runs (180 to 182 atoms): 77 to 670 s each on 8 vCPUs (AMD EPYC).", "relaxations with a learned potential, and not DFT (182 atoms): 7 s on one shared H100.", "r²SCAN relaxation and single point, in our DFT code (182 atoms): 199 s on 8 vCPUs (AMD EPYC).", "single points in HSE06, DD-PBE0, HISS, with the search for lower states, in our DFT code, 2 runs (180 to 182 atoms): 40 to 43 s each on one H200.", "HSE06 relaxation and single point, in our DFT code, 2 runs (180 to 182 atoms): 25 to 26 s each on one H200.", "r²SCAN force constants by finite differences, in our DFT code (182 atoms): 304 s on 8 vCPUs (AMD EPYC).", "the molecule H₂ in each method, in our DFT code (2 atoms): 61 s on one H200.", "rough r²SCAN relaxations of a search, in our DFT code (180 atoms): 7 s on one H200.", "r²SCAN relaxation and single point, in our DFT code (180 atoms): 15 s on one H200.", "single points in r²SCAN, HSE06, DD-PBE0, HISS, with the search for lower states, in our DFT code (180 atoms): 129 s on one H200.", "single points in HSE06, with the search for lower states, in our DFT code (180 atoms): 40 s on one H200."]}